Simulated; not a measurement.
{"series": "Permittivity and gap: rutile TiO₂ with 1 Al for Ti and 1 M for Ti in 8 formula units, in the lowest arrangement found, stress-free", "what_changes": "M", "about": "These values are gathered from the members' own records, and the series may have further members that aren't given here. A pair of members is compared in the methods that have both. The methods disagree on it if two put it in opposite orders, each by more than any stated margin, and it's otherwise too close to tell if one is within that margin. Signs are counted likewise. A percentage is null where the mean size is within the margin. Agreement between methods doesn't show that they're right.", "quantities": [{"quantity": "1000 over the mean static permittivity", "methods_and_checks": ["DFT in VASP at 0 K, in small ordered cells, from structures that the learned potential PET-MAD proposed. Each functional has its own relaxations. A ferroelectric cell's permittivity is that of one frozen domain. So a dopant or strain that makes it more polar can lower it here, and yet raise it at room temperature, by bringing the Curie point nearer. No such permittivity has a check against measurements. Of the checks against measurements that bear on such cells, r²SCAN+rVV10 passed 1 and missed 3, as the members' records say. It missed the check of changes with doping and alloying. A doped cell is one arrangement in one shape of cell, either of which can decide the sign of a change. Undoped rutile TiO₂ is much too soft here. Its permittivity in r²SCAN+rVV10 is about 270 along a and 440 along c, against a measured 90 and 167 at room temperature, and 115 and 251 at 4 K (Samara and Peercy). So it probably turns polar too readily with strain or dopants. In PBEsol even the stress-free crystal distorts, by its vibration at (½, ½, ¼), which the real one doesn't."], "members": [{"member": "P", "note": "As the cell repeats, its added P and Al atoms form endless sheets of sites under 4.7 Å apart. By formal charges, its ions' shifts give a polarisation in µC/cm² of 28.5 in r²SCAN+rVV10, 28.1 in PBEsol and 28 in the LDA. Its own record lists a doubt.", "r²SCAN+rVV10": 24.8, "PBEsol": 22.6, "LDA": 24.0}, {"member": "Sb", "note": "By formal charges, its ions' shifts give a polarisation in µC/cm² of 5.9 in r²SCAN+rVV10, 6.4 in PBEsol and 5.8 in the LDA. Its own record lists a doubt.", "r²SCAN+rVV10": 4.9, "PBEsol": 6.1, "LDA": 9.9}, {"member": "Ta", "note": "As the cell repeats, its added Al and Ta atoms form endless rows of sites under 4.7 Å apart. By formal charges, its ions' shifts give a polarisation in µC/cm² of 6.6 in r²SCAN+rVV10, 7.4 in PBEsol and 6.7 in the LDA. Its own record lists a doubt.", "r²SCAN+rVV10": 9.4, "PBEsol": 8.4, "LDA": 9.5}, {"member": "V", "note": "By formal charges, its ions' shifts give a polarisation in µC/cm² of 11.9 in r²SCAN+rVV10, 12.2 in PBEsol and 12.1 in the LDA. Its own record lists a doubt.", "r²SCAN+rVV10": 17.5, "PBEsol": 16.9, "LDA": 15.5}], "agreement": {"margin": 0.4, "all methods": {"on_each_member's_sign": {"agree": 4, "disagree": 0}, "on_each_pair's_order": {"agree": 5, "disagree": 0, "too_close_to_tell": 1}}, "PBEsol against r²SCAN+rVV10": {"on_each_member's_sign": {"agree": 4, "disagree": 0}, "on_each_pair's_order": {"agree": 6, "disagree": 0}, "mean_difference": -0.65, "mean_absolute_difference_as_percent_of_the_mean_size": 8.8, "mean_absolute_difference_in_changes_between_members_as_percent_of_their_mean_size": 15.6}, "LDA against r²SCAN+rVV10": {"on_each_member's_sign": {"agree": 4, "disagree": 0}, "on_each_pair's_order": {"agree": 5, "disagree": 0, "too_close_to_tell": 1}, "mean_difference": 0.575, "mean_absolute_difference_as_percent_of_the_mean_size": 14.0, "mean_absolute_difference_in_changes_between_members_as_percent_of_their_mean_size": 32.3}}}, {"quantity": "the permittivity between fields of ±1 MV/cm along the most polarisable axis", "methods_and_checks": ["DFT in VASP at 0 K, in small ordered cells, from structures that the learned potential PET-MAD proposed. Each functional has its own relaxations. Of the checks against measurements that bear on such cells, r²SCAN+rVV10 passed none and missed 1, as the members' records say. A doped cell is one arrangement in one shape of cell, either of which can decide the sign of a change."], "members": [{"member": "P", "note": "As the cell repeats, its added P and Al atoms form endless sheets of sites under 4.7 Å apart. Its own record lists a doubt.", "r²SCAN+rVV10": 47.9, "PBEsol": 51.8, "LDA": 50.6}, {"member": "Sb", "note": "Its own record lists a doubt.", "r²SCAN+rVV10": 102.0, "PBEsol": 139.0, "LDA": 95.7}, {"member": "Ta", "note": "As the cell repeats, its added Al and Ta atoms form endless rows of sites under 4.7 Å apart. The field switches it in the LDA. Its own record lists a doubt.", "r²SCAN+rVV10": 115.0, "PBEsol": 123.0, "LDA": 147.0}, {"member": "V", "note": "Its own record lists a doubt.", "r²SCAN+rVV10": 63.0, "PBEsol": 69.7, "LDA": 68.0}], "agreement": {"margin": 3.4, "all methods": {"on_each_member's_sign": {"agree": 4, "disagree": 0}, "on_each_pair's_order": {"agree": 5, "disagree": 1}}, "PBEsol against r²SCAN+rVV10": {"on_each_member's_sign": {"agree": 4, "disagree": 0}, "on_each_pair's_order": {"agree": 5, "disagree": 1}, "mean_difference": 13.9, "mean_absolute_difference_as_percent_of_the_mean_size": 17.0, "mean_absolute_difference_in_changes_between_members_as_percent_of_their_mean_size": 41.9}, "LDA against r²SCAN+rVV10": {"on_each_member's_sign": {"agree": 4, "disagree": 0}, "on_each_pair's_order": {"agree": 6, "disagree": 0}, "mean_difference": 8.35, "mean_absolute_difference_as_percent_of_the_mean_size": 14.0, "mean_absolute_difference_in_changes_between_members_as_percent_of_their_mean_size": 48.8}}}, {"quantity": "the gap, in eV", "methods_and_checks": ["DFT in VASP at 0 K, in small ordered cells, from structures that the learned potential PET-MAD proposed. Each functional has its own relaxations, but for the hybrids and any G₀W₀, which are on the r²SCAN+rVV10 structures. Of the checks against measurements that bear on such cells, HSE06 passed 1 and missed none, as the members' records say. A doped cell is one arrangement in one shape of cell, either of which can decide the sign of a change."], "members": [{"member": "P", "note": "As the cell repeats, its added P and Al atoms form endless sheets of sites under 4.7 Å apart. Its own record lists a doubt.", "r²SCAN+rVV10": 2.74, "PBEsol": 2.37, "LDA": 2.31, "HSE06": 3.99, "dielectric-dependent hybrid": 3.95}, {"member": "Sb", "note": "Its own record lists a doubt.", "r²SCAN+rVV10": 2.28, "PBEsol": 1.84, "LDA": 1.83, "HSE06": 3.49, "dielectric-dependent hybrid": 3.3}, {"member": "Ta", "note": "As the cell repeats, its added Al and Ta atoms form endless rows of sites under 4.7 Å apart. Its own record lists a doubt.", "r²SCAN+rVV10": 2.35, "PBEsol": 1.99, "LDA": 1.94, "HSE06": 3.56, "dielectric-dependent hybrid": 3.33}, {"member": "V", "note": "Its own record lists a doubt.", "r²SCAN+rVV10": 1.9, "PBEsol": 1.67, "LDA": 1.58, "HSE06": 3.01, "dielectric-dependent hybrid": 2.85}], "agreement": {"margin": 0.02, "all methods": {"on_each_member's_sign": {"agree": 4, "disagree": 0}, "on_each_pair's_order": {"agree": 6, "disagree": 0}}, "PBEsol against r²SCAN+rVV10": {"on_each_member's_sign": {"agree": 4, "disagree": 0}, "on_each_pair's_order": {"agree": 6, "disagree": 0}, "mean_difference": -0.35, "mean_absolute_difference_as_percent_of_the_mean_size": 15.1, "mean_absolute_difference_in_changes_between_members_as_percent_of_their_mean_size": 24.7}, "LDA against r²SCAN+rVV10": {"on_each_member's_sign": {"agree": 4, "disagree": 0}, "on_each_pair's_order": {"agree": 6, "disagree": 0}, "mean_difference": -0.402, "mean_absolute_difference_as_percent_of_the_mean_size": 17.4, "mean_absolute_difference_in_changes_between_members_as_percent_of_their_mean_size": 15.8}, "HSE06 against r²SCAN+rVV10": {"on_each_member's_sign": {"agree": 4, "disagree": 0}, "on_each_pair's_order": {"agree": 6, "disagree": 0}, "mean_difference": 1.2, "mean_absolute_difference_as_percent_of_the_mean_size": 51.6, "mean_absolute_difference_in_changes_between_members_as_percent_of_their_mean_size": 16.2}, "dielectric-dependent hybrid against r²SCAN+rVV10": {"on_each_member's_sign": {"agree": 4, "disagree": 0}, "on_each_pair's_order": {"agree": 6, "disagree": 0}, "mean_difference": 1.04, "mean_absolute_difference_as_percent_of_the_mean_size": 44.9, "mean_absolute_difference_in_changes_between_members_as_percent_of_their_mean_size": 31.7}}}]}